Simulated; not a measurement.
{"compound": "Al2(NEt2)2(tBu)Cl3", "formula": "C12H29Al2Cl3N2", "g_per_mol": 361.7, "ligands_with_charges_guessed_from_their_bond_lengths": {"NEt2": "CC[N-]CC, bound by 1 N to 2 metal atoms in the start", "tBu": "C[C-](C)C, bound by 1 C in the start", "Cl": "[Cl-], bound by 1 Cl in the start"}, "crystal": "This packing is hypothetical. The start is the measured structure of Ga2(NEt2)2(tBu)Cl3 (at 210 K, Luke Grocholl et al., 2002, doi:10.1021/ic011278a; COD 4318028), with its Ga replaced by Al. A real crystal of the compound, if there is one, may pack or join in another way, which would probably make it less volatile. As it's used here, it's in P2_1/c and is made of molecules, with 4 C12H29Al2Cl3N2 in a primitive cell.", "method": "Plane-wave PAW DFT in VASP 6.6.1, at 520 eV, without spin–orbit coupling. rev-vdW-DF2 relaxed the crystal, with its cell and in its starting symmetry unless a mode at Γ proved clearly unstable, and the free molecule. r²SCAN-D4, r²SCAN+rVV10 and, in all but the dearest crystals, PBE0-D4 are single points on those structures. The compound is taken to stay this crystal and to evaporate whole: melting, other crystal forms, the loss of a ligand and decomposition weren't calculated, so a value doesn't show that it can be sublimed. Each molecule is in a cube that keeps it over 9 Å from its images, with a dipole correction. The crystal's k-mesh is 2×2×1 for its energies, in a primitive cell of 9.5×12.0×16.3 Å, and repeats over at least 10.5 Å for its relaxation. PBE0's exact exchange is cut off at 7 Å in both phases. No larger or smaller molecule was tried in the vapour. Its vibrations weren't calculated, so it has no vapour pressure, and the crystal's stability is untested.", "known_errors": ["In a check against measurements, rev-vdW-DF2 met our marks for enthalpies and temperatures, but missed our mark for changes between like compounds. They're mostly halides, carbonyls, cyclopentadienyls and β-diketonates, with no amide or alkoxide. Some vibrations, single points and gases' shapes were redone after its first scores.", "On 69 measured crystals the enthalpy's mean error was 13% in rev-vdW-DF2, 13% in r²SCAN-D4, 19% in r²SCAN+rVV10 and 11% in PBE0-D4, with biases of +8%, +3%, +17% and +3%. Part of that is the measurements', as two of one compound differ by 13% on average, in the 39 that have several. In rev-vdW-DF2 the change between 92 like pairs was off by 14 kJ/mol (81% of its mean size), with the right sign in 40 of the 53 changes of 10 kJ/mol or more.", "On 29, the kelvins at which a measured pressure is reached were off by 8%, 12%, 8% and 12%, in that order of methods, and the pressures by a mean 1.0, 1.6, 1.0 and 1.7 powers of ten. For the 16 metal-organics, hypothetical packings included, log10 of the calculated pressure over the measured one averaged +1.2, +1.9, +0.1 and +2.4, and 9 M(acac)3's entropies of sublimation were 12 to 20% too high, which r²SCAN+rVV10's high enthalpies offset.", "Hypothetical packings were off by 24% in 25 enthalpies and 15% in 6 temperatures, in rev-vdW-DF2. The worst temperature, ZrBr4's, was off by -44%.", "A second DFT program, our DFT code, repeated 44 early crystals' static energies on the same structures. It differed by a mean 1.5% in r²SCAN+rVV10, but was always lower in rev-vdW-DF2: by 4 to 7% for compounds with carbon, and by up to 18% for halides.", "In small crystals, 680 eV (six tested) or finer grids (five) moved the static energies by 0.6% at most. Another 3 Å on the least vacuum and the mesh's least repeat (eleven) moved them by up to 0.3%, or 2% in SbI3. A larger cell for the vibrations moved six crystals' entropies by up to 1.6%, and their lowest optical modes by up to 7%, but in 39 whose first cell had forces of over 0.04 eV/Å it moved the entropy by up to 6%, and in 17 of those a low mode by 10 to 58%. ", "For a random 30 early molecules of over 35 atoms, a longer search of the gas's shapes, from another seed, gained at most 0.6 kJ/mol (0.3% of the static energy). "], "spin": {"net_unpaired_electrons": "0", "about": "No other spin of the crystal's own molecule was calculated."}, "sublimation": [{"change": "Al2(NEt2)2(tBu)Cl3, crystal → Al2(NEt2)2(tBu)Cl3, gas", "static_energy_kJ_per_mol": {"rev-vdW-DF2": 128.5, "r²SCAN-D4": 110.8, "r²SCAN+rVV10": 128.3, "PBE0-D4": 107.0, "range": "21.5 kJ/mol, 18% of their mean size"}, "enthalpy_at_298_K_kJ_per_mol_guessed_as_2RT_less": {"rev-vdW-DF2": 123.6, "r²SCAN-D4": 105.8, "r²SCAN+rVV10": 123.4, "PBE0-D4": 102.0, "range": "21.6 kJ/mol, 19% of their mean size"}}], "parts_of_the_first_static_energy_kJ_per_mol": {"parting_the_rigid_molecules_in_rev-vdW-DF2": 130.6, "their_relaxing_in_the_gas_in_rev-vdW-DF2": -2.1, "the_D4_term_of_r²SCAN-D4": 70.7, "the_D4_term_of_PBE0-D4": 113.8}, "in_rev-vdW-DF2": {"mean_bonds_Å": {"relaxed_crystal": {"Al–Cl": 2.148, "Al–C": 1.997, "Al–N": 1.966}, "gas": {"Al–Cl": 2.138, "Al–C": 2.002, "Al–N": 1.971}}, "crystal": {"density_g_per_cm3": 1.296, "short_contacts_between_molecules_Å": {"H···H": 2.14, "Cl···H": 2.8, "Cl···C": 3.48, "Al···C": 4.31}, "space_group": "P2_1/c", "hall_symbol": "-P 2ybc", "cell_Å_and_degrees": [9.512, 11.998, 16.301, 90.0, 94.582, 90.0], "fractional_sites": "Cl 0.6935 0.2970 0.8699; Cl 0.4847 0.0530 0.8889; Cl 0.9361 0.1973 0.6671; Al 0.6437 0.1339 0.8249; Al 0.7921 0.0641 0.6947; N 0.8114 0.0435 0.8165; N 0.6053 0.1340 0.7063; C 0.0771 0.0263 0.8435; C 0.8003 0.8989 0.9308; C 0.5764 0.2456 0.5740; C 0.3402 0.0997 0.6864; C 0.7238 0.8294 0.6340; C 0.7656 0.9767 0.5307; C 0.9658 0.9040 0.6224; C 0.9438 0.0903 0.8597; C 0.7908 0.9230 0.8386; C 0.5847 0.2471 0.6676; C 0.4882 0.0550 0.6779; C 0.8084 0.9352 0.6185; H 0.1697 0.0704 0.8725; H 0.0903 0.0212 0.7771; H 0.0786 0.9408 0.8683; H 0.9084 0.9096 0.9591; H 0.7707 0.8114 0.9407; H 0.7284 0.9518 0.9634; H 0.6734 0.2114 0.5512; H 0.5638 0.3313 0.5505; H 0.4864 0.1969 0.5465; H 0.3276 0.1289 0.7494; H 0.2635 0.0324 0.6724; H 0.3129 0.1683 0.6433; H 0.6090 0.8437 0.6313; H 0.7569 0.7903 0.6937; H 0.7415 0.7665 0.5859; H 0.7903 0.9115 0.4857; H 0.6516 0.9947 0.5205; H 0.8232 0.0525 0.5148; H 0.9833 0.8398 0.5753; H 0.0045 0.8689 0.6827; H 0.0331 0.9758 0.6097; H 0.9311 0.0940 0.9265; H 0.9531 0.1769 0.8390; H 0.8688 0.8715 0.8093; H 0.6860 0.8977 0.8108; H 0.6736 0.2998 0.6913; H 0.4887 0.2850 0.6894; H 0.4992 0.0311 0.6133; H 0.5030 0.9777 0.7143"}, "gas": {"Al2(NEt2)2(tBu)Cl3": {"search": "The learned potential OrbMol-v2 relaxed 32 shaken starts, with any groups turned, and no other isomer tried. DFT relaxed the shape that it has in the crystal's start, and the potential's lowest. They ended within 0.3 kJ/mol.", "ligand_atoms_at_bonding_distance": "Al has 2 Cl and 2 N; Al has 1 C and 1 Cl and 2 N", "dipole_D": 2.83, "structure_Å": "Cl 2.362 -2.263 0.210; Cl 0.932 -0.731 3.109; Cl -0.047 -0.108 -2.855; Al 0.958 -0.870 0.978; Al -0.591 0.523 -0.863; N -0.822 -1.129 0.225; N 1.106 0.874 0.118; C -2.303 -2.491 -1.326; C -2.155 -2.174 2.138; C 2.324 2.315 -1.583; C 2.198 2.348 1.897; C -2.537 2.466 0.442; C -1.508 3.089 -1.744; C -3.234 1.295 -1.648; C -0.982 -2.393 -0.572; C -1.924 -0.965 1.237; C 2.318 1.035 -0.755; C 0.953 2.023 1.077; C -2.034 1.910 -0.900; H -2.429 -1.650 -2.024; H -3.174 -2.522 -0.654; H -2.311 -3.418 -1.920; H -2.565 -3.032 1.586; H -2.883 -1.904 2.919; H -1.228 -2.487 2.640; H 3.217 2.324 -2.226; H 2.356 3.223 -0.961; H 1.443 2.372 -2.239; H 2.574 1.462 2.429; H 1.942 3.107 2.651; H 3.009 2.757 1.277; H -2.980 1.690 1.086; H -3.330 3.219 0.257; H -1.746 2.972 1.017; H -2.317 3.829 -1.903; H -0.677 3.622 -1.251; H -1.159 2.766 -2.739; H -2.952 0.904 -2.639; H -4.014 2.067 -1.808; H -3.707 0.474 -1.082; H -0.861 -3.258 0.101; H -0.148 -2.433 -1.287; H -2.861 -0.712 0.712; H -1.670 -0.094 1.862; H 2.353 0.166 -1.426; H 3.223 0.983 -0.126; H 0.635 2.920 0.518; H 0.127 1.773 1.763"}}}, "run_times": ["r²SCAN single point on a molecule, to choose its spin, in VASP (48 atoms): 66 s on 16 vCPUs (AMD EPYC).", "rev-vdW-DF2 relaxation of a crystal and its cell in VASP (192 atoms): 1,208 s on 16 vCPUs (AMD EPYC).", "single points on a crystal, up to r²SCAN+rVV10, in VASP (192 atoms): 985 s on 16 vCPUs (AMD EPYC).", "single points on a crystal, up to PBE0, in VASP (192 atoms): 2,901 s on 16 vCPUs (Intel Xeon).", "rev-vdW-DF2 single point on a molecule in its crystal's shape, in VASP (48 atoms): 118 s on 16 vCPUs (Intel Xeon).", "a search of a molecule's shapes, with the learned potential OrbMol-v2 (48 atoms): 172 s on 8 vCPUs (AMD EPYC).", "rev-vdW-DF2 relaxation of a molecule in VASP, 2 runs (48 atoms): 400 to 499 s each on 16 vCPUs (AMD EPYC).", "single points on a molecule, up to r²SCAN+rVV10, in VASP (48 atoms): 456 s on 16 vCPUs (AMD EPYC).", "single points on a molecule, up to PBE0, in VASP (48 atoms): 522 s on 16 vCPUs (AMD EPYC)."]}